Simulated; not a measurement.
{"formula": "CsTlAgTe2", "space_group": "C2/m", "property": "electric field gradients and quadrupole couplings", "method": {"name": "r²SCAN+rVV10", "program": "dft", "known_error": "In our tests on 74 crystals, 83 quadrupole couplings of various elements lay typically 10% from the measured ones, and within 25% four times in five, though small ones can be far off."}, "notes": ["The gradients are for atoms at rest. Vzz is the tensor's principal value of largest size. A coupling is the size of eQVzz/h, for the isotope's tabulated quadrupole moment Q (Stone, IAEA, INDC(NDS)-0833, 2021). A site's number counts its element's sites in the structure's order.", "Spin–orbit coupling is left out, which can move the gradients at and beside Tl and Te. In our tests it moved some heavy elements' by next to nothing, and Bi's in Bi₂Se₃ by over half.", "We haven't compared a gradient at Tl with measurement, so the known error doesn't cover it."], "caution": "Some of these results are doubtful; see the notes after them.", "values": {"sites": {"Cs": {"Vzz_1e21_V_per_m2": -3.95, "asymmetry": 0.73, "Vzz_axis": "along c (towards a neighbouring Ag)", "isotope": "133Cs", "quadrupole_coupling_size_MHz": 0.328, "highest_NQR_line_MHz": 0.066}, "Tl": {"Vzz_1e21_V_per_m2": 24.7, "asymmetry": 0.07}, "Ag": {"Vzz_1e21_V_per_m2": 6.79, "asymmetry": 0.35}, "Te1": {"Vzz_1e21_V_per_m2": 40.3, "asymmetry": 0.55}, "Te2": {"Vzz_1e21_V_per_m2": 15.9, "asymmetry": 0.38}}}, "structure": {"cell": {"a": 14.432, "b": 5.392, "c": 10.362, "beta": 101.27}, "sites": [["Cs", "4i", 0.1722, 0, 0.1924], ["Tl", "4i", 0.4492, 0, 0.2932], ["Ag", "4i", 0.1516, 0, 0.5624], ["Te", "4i", 0.1098, 0, 0.8164], ["Te", "4i", 0.3548, 0, 0.549]], "relaxed_in": "r²SCAN+rVV10", "starting_structure": "a calculated one from the Alexandria database"}, "ground_state": {"method": "r²SCAN+rVV10", "program": "dft", "energy_above_hull_meV_per_atom": 99, "magnetic_order": "none"}, "notes_on_the_results": {"notes": ["At Tl, Ag, Te1 and Te2, a coarser mesh of k-points may change the gradient by up to a quarter, or by 0.04 × 10²¹ V/m² where it is small."]}, "run_times": {"this_property": ["r²SCAN+rVV10 single point with electric field gradients, 2 runs (10 atoms): 47 s (480 k-points) and 52 s (1,080 k-points) on 16 vCPUs (Intel Xeon)."]}}